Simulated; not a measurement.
{"formula": "LaPTe", "space_group": "Pnma", "property": "Bader charges", "method": {"name": "r²SCAN+rVV10, with Bader's analysis of the density", "program": "our DFT code", "known_error": "In our tests on over 100 crystals, our DFT code's and VASP's mean charges of an element differed by 0.01 e in the median, and by about 0.3 e at most, in perchlorates, where our DFT code's match a calculation with all the electrons."}, "notes": ["Sites are numbered by element in the order of the structure's list, and are given only where an element's atoms differ by 0.05 e or more.", "A Bader charge is not an oxidation state: in a salt it's usually smaller, and in an alloy it also counts how the atoms share the space.", "Our own script averages the atoms' charges, and gives any maximum of the density on a bond between two like atoms of a non-metal or metalloid to those atoms.", "The values leave out spin–orbit coupling.", "The remaining notes are on the crystal's structure and ground state.", "Without spin–orbit coupling, a narrow gap in r²SCAN+rVV10 of a compound of Sb, Te, Hg or Tl can be too wide as well as too narrow."], "caution": "The crystal's structure or ground state is in some doubt; see the notes after the results.", "values": {"mean_charges_e": {"La": 1.67, "P": -0.6, "Te": -1.08}, "charges_of_unlike_sites_e": {"La1": 1.71, "La2": 1.64}, "mean_basin_volumes_Å3": {"La": 22.1, "P": 24.9, "Te": 37.1}}, "structure": {"cell": {"a": 6.116, "b": 5.981, "c": 18.394}, "sites": [["La", "4c", 0.0194, 0.25, 0.1192], ["La", "4c", 0.4775, 0.25, 0.863], ["P", "8d", 0.176, 0.0584, 0.5035], ["Te", "4c", 0.0183, 0.25, 0.3088], ["Te", "4c", 0.4807, 0.25, 0.6796]], "relaxed_in": "r²SCAN+rVV10", "starting_structure": "a calculated one from the Alexandria database"}, "ground_state": {"method": "r²SCAN+rVV10", "program": "our DFT code", "energy_above_hull_meV_per_atom": 15, "magnetic_order": "none"}, "notes_on_the_results": {"notes": ["The remaining notes are on the crystal's structure and ground state.", "Learned potentials relaxed some other structures of this formula and put them higher, and DFT didn't calculate them, so one may still be lower."]}, "run_times": {"this_property": ["Our DFT code, r²SCAN+rVV10 single point with Bader charges (24 atoms, 72 k-points): 31 s on 16 vCPUs (AMD EPYC)."]}}